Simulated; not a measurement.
{"formula": "Ca12MgAg6", "space_group": "Im-3", "property": "optical response and colour of a metal", "method": {"name": "r²SCAN", "program": "dft", "known_error": "In our tests on 21 metals, its reflectance near 633 nm missed the measured one by 4 percentage points in the median, but by 19 to 28 in copper, TiN and AuAl₂, and in an earlier test by 38 in VN."}, "notes": ["The spectrum is that of independent particles, without local fields or spin–orbit coupling. The free electrons' damping isn't calculated, but taken as 0.1 eV. The transitions between bands are smeared by 0.1 eV, and their lifetimes, which would smooth peaks and dips, are left out.", "A reflectance is a flat surface's at normal incidence, and the colour is that of its mirror reflection in daylight. They and ε are means over polarisations. The film is free-standing and has that mean ε, and the sunlight is AM1.5G. The sphere is far smaller than the wavelength, and a value for a range is a mean over photon energy.", "r²SCAN puts the filled d bands of Ag too high, so any transitions from them begin too low, in a true metal by some tenths of an eV.", "The lowest plasmon is taken as the first energy at which ε₁ rises through zero with an ε₂ under 2, or under 5 if that zero is sharp. The strongest peak of energy loss can lie far higher."], "structure": {"cell": {"a": 10.651}, "sites": [["Ca", "24g", 0, 0.1821, 0.297], ["Mg", "2a", 0, 0, 0], ["Ag", "12e", 0.1282, 0, 0.5]], "relaxed_in": "r²SCAN", "starting_structure": "a calculated one from the Alexandria database"}, "values": {"unscreened_plasma_energy_of_free_electrons_eV": 2.93, "lowest_plasmon_eV": 4.28, "interband_onset_eV": null, "width_of_clear_window_above_plasmon_eV": 0.0, "reflectance_percent": {"450 nm": 63, "550 nm": 72, "633 nm": 72, "650 nm": 72}, "permittivity_at_633_nm": {"ε1": -9.7, "ε2": 7.0}, "interband_ε2": {"0.5 eV": 101, "0.75 eV": 52, "1 eV": 22, "1.25 eV": 13, "1.5 eV": 11, "2 eV": 6.6, "3 eV": 2.8, "5 eV": 2.7}, "plasmonic_quality_−ε1/ε2_at_633_nm": 1.4, "colour_CIELAB": {"L*": 87, "a*": -1, "b*": 6, "C*": 7}, "sunlight_absorbed_by_an_opaque_piece_percent": 26, "daylight_through_a_10_nm_film_percent": 53, "absorption_of_a_small_sphere_in_water_um2_per_um3": {"400 to 700 nm": 56, "700 to 1350 nm": 5.4}, "mean_interband_ε2_from_800_to_2500_nm": 34}, "ground_state": {"method": "r²SCAN", "program": "dft", "energy_above_hull_meV_per_atom": 47, "magnetic_order": "none"}, "notes_on_the_results": {"notes": ["With the transitions between bands, the lowest plasmon lies at 4.28 eV, where the mean ε₁ rises through zero and ε₂, with the free electrons' part, is 1.8.", "Up to 8 eV, the mean ε₂ of the transitions between bands has a local peak of 3.8 at 5.7 eV. It is already over 1 at 0.3 eV, the lowest energy that is looked at, so no onset is given. It is over 1 at the plasmon, so no clear window, in which it would stay under 1, opens there.", "Between 0.5 and 5 eV, a small sphere of it in water absorbs with its most prominent peak at 3.32 eV, where its cross-section for each volume is 142 μm² per μm³ and ε is −2.6 + 2.1i. The sphere's plasmon needs ε₁ near −3.5 and a small ε₂."]}, "run_times": {"this_property": ["r²SCAN single point with independent-particle optics (19 atoms, 5×5×5 k-mesh, 344 bands, k·p interpolation between the k-points): 4.2 min on 4 vCPUs (Intel Xeon)."]}}